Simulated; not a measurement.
{"formula": "MgRu2O8", "space_group": "P1", "property": "lattice thermal conductivity", "of": {"temperature_K": 600}, "method": {"name": "the phonons' Boltzmann equation with three-phonon, four-phonon and isotope scattering but none by spins, and wave-like tunnelling between branches, on forces from r²SCAN+rVV10", "program": "The DFT code, phono3py 4.13 and FourPhonon 1.3, with our own scripts for the force constants", "known_error": "In our tests near 300 K, some in PBEsol, crystals that were too anharmonic for this method or had imaginary modes came out at 0.3 to 4 times the measured value."}, "notes": ["Those differ slightly, which adds to the error of any difference between the runs, and can by itself fail a check.", "The crystal is taken as perfectly ordered, and any mixing of its elements on one kind of site, as in a solid solution, would usually lower the conductivity, and greatly if their masses differ widely.", "The forces are those of the ferromagnetic state that was calculated, at 0 K. Heat that the spins carry is left out, and so is their scattering of phonons. That scattering would lower the lattice's part, above all where the spins are disordered. In our test at 300 K, MnF₂, MnO and MnTe, and NiO and Fe₂O₃ with a U, came out at 0.7 to 1.4 times their measured conductivities, but Cr₂O₃ at 3.4 times.", "An element's sites are numbered in the order in which the structure lists them.", "Wavevectors q are in the reciprocal axes of the conventional cell.", "The remaining notes are on the crystal's structure and ground state.", "Without a U, the gap in r²SCAN+rVV10 of a compound with moments on an open d shell can be several times too narrow.", "r²SCAN+rVV10 can choose the wrong magnetic order, or give one to a crystal that really has none."], "caution": "Some of these results are doubtful; see the notes after them.", "values": {"conductivity_W_per_m_K": null}, "structure": {"cell": {"a": 5.471, "b": 5.574, "c": 6.873, "alpha": 70.9, "beta": 72.42, "gamma": 67.31}, "sites": [["Mg", "1a", 0, 0, 0], ["Ru", "1a", 0.3112, 0.2655, 0.4913], ["Ru", "1a", 0.6865, 0.6615, 0.0789], ["O", "1a", 0.0498, 0.2632, 0.7068], ["O", "1a", 0.2395, 0.1875, 0.3024], ["O", "1a", 0.3554, 0.5736, 0.4053], ["O", "1a", 0.3842, 0.8596, -0.0062], ["O", "1a", 0.5913, 1.0347, 0.5695], ["O", "1a", 0.7882, 0.7722, 0.2443], ["O", "1a", 0.773, 0.314, 0.1177], ["O", "1a", 0.9264, 0.7649, 0.8604]], "relaxed_in": "r²SCAN+rVV10", "starting_structure": "a calculated one from the Materials Project"}, "ground_state": {"method": "r²SCAN+rVV10", "program": "dft", "energy_above_hull_meV_per_atom": 245, "magnetic_order": "ferromagnetic", "kind_of_order_is_decided_in_this_method": false}, "notes_on_the_results": {"notes": ["The conductivity isn't settled, since at 600 K the calculated widths of its phonons are on average 49.5% of their frequencies, counting none as over 100%, and we trust this perturbation theory only up to 8%. Without four-phonon scattering, whose calculated rates are unsure once they are so high, the mean width would be 19.3%. The fitted force constants give no imaginary phonon.", "The solution itself came to 1.56 W/(m K), as a mean over directions. That and the figures below may be far off, and count as no values. In our tests, crystals that were too anharmonic mostly came out at 0.4 to 0.9 times their measured conductivities, but CuI at 4 times. The force constants were fitted to the forces in 296 randomly displaced supercells, without the long-range forces of Born charges, for which the crystal's gap in r²SCAN+rVV10 is too narrow.", "By direction, the solution came to 1.69 W/(m K) along a, 1.53 along b and 1.55 along c, and its principal values are 1.25, 1.53 and 1.89. The lowest lies 31° from the normal to a and b.", "The heat capacity is 2.31 MJ/(m³ K). In displacements as large as classical thermal motion's, the cubic forces are 23% of the harmonic ones. The strongest bonds set that figure, which says little of a loosely held atom. Over all the modes, most of which carry little heat, the phonons' widths are on average 49.5% of their frequencies, and would be 19.3% without four-phonon scattering. Four-phonon collisions make 66% of the scattering of those that carry the heat.", "Half of the heat is carried by phonons below 34 cm⁻¹, and nine tenths below 368, in a spectrum that reaches 970 and whose widest gap runs from 442 to 761. Half is carried by free paths of over 0.21 nm, in modes that hold 1.6% of the heat capacity. Half is carried by phonons that are faster than 1.6 km/s, and half by those that live longer than 0.14 ps. These medians follow whichever modes still carry the heat, so more scattering can raise them.", "By frequency, in steps of 100 cm⁻¹ from zero, the shares of the heat are 66, 10, 9, 8, 2, 0, 0 and 1%, with 4% above 800. By branch, counted from the lowest at each wavevector, the first 6 carry 20, 22, 19, 1, 1 and 3%, and the other 27 together 34%.", "These are the 8 modes with the largest shares of the heat on this mesh of 891 wavevectors, each with its number of equivalent wavevectors, its frequency, speed and lifetime, and their joint share: branch 3 at q = (0, 0, 1/9), ×2, 19 cm⁻¹, 3.4 km/s, 1.2 ps, 3.0%; branch 1 at q = (1/11, 0, 0), ×2, 8 cm⁻¹, 3.0 km/s, 1.1 ps, 2.2%; branch 1 at q = (1/11, 0, 1/9), ×2, 5 cm⁻¹, 2.0 km/s, 2.4 ps, 2.1%; branch 3 at q = (0, 1/9, 0), ×2, 26 cm⁻¹, 3.3 km/s, 0.63 ps, 1.8%; branch 1 at q = (0, 1/9, 1/9), ×2, 3 cm⁻¹, 2.8 km/s, 0.99 ps, 1.8%; branch 2 at q = (1/11, 0, 0), ×2, 12 cm⁻¹, 2.7 km/s, 0.97 ps, 1.6%; branch 3 at q = (1/11, 1/9, 1/9), ×2, 25 cm⁻¹, 3.2 km/s, 0.52 ps, 1.3%; branch 2 at q = (0, 1/9, 1/9), ×2, 13 cm⁻¹, 2.1 km/s, 1.2 ps, 1.2%. The modes nearest Γ also stand for the longer waves that the mesh misses, so their shares, and those of the lowest frequencies, depend on the mesh. The four-phonon rates are sampled at random, so the lifetime and share of a mode that is scattered mostly that way can be far off.", "It would be 8% higher without four-phonon scattering, the same with one isotope of each element, and the same by relaxation times, which treat every collision as resisting the flow. Tunnelling between modes gives 97% of it, or 1.5 W/(m K), which is left out of the shares of the heat above. In grains of 100 nm, whose walls scatter every phonon, it is 1.56 W/(m K), or 100% as much. Of the heat in those grains, tunnelling aside, half is carried below 34 cm⁻¹ and nine tenths below 369, and the lowest three branches carry 61%. With the bulk crystal's tunnelling, the conductivity within such a grain is 1.69 W/(m K) along a, 1.53 along b and 1.55 along c. Tunnelling isn't calculated again for the mean values without four-phonon scattering, with one isotope of each element and in grains, but is held at 1.5 W/(m K).", "By the fitted force constants, the lowest optical mode at Γ is 55 cm⁻¹, with 55% of its kinetic energy on O (19% on O3), 34% on Ru (17% on Ru1 and 17% on Ru2) and 10% on Mg; and the lowest mode of the waves that double the cell, at q = (1/2, 0, 1/2), is 11 cm⁻¹, moving the atoms mostly along b, with 56% of its kinetic energy on Ru (33% on Ru1 and 22% on Ru2) and 39% on O. Under 40 cm⁻¹ the fit can be off by tens of cm⁻¹, and can hide a weak instability.", "At 600 K its phonons are strongly damped. Heat then also shifts their frequencies, which is left out, and can change the value by a third or more. The widths and the four-phonon share may be too high, and the conductivity too low, since the crystal has stiff bonds, with phonons up to 970 cm⁻¹, and where such bonds swing, as in a molecular ion, this method can overstate four-phonon scattering.", "In its harmonic spectrum, by frozen waves, a mode at Γ or on the zone's boundary is too soft, beside the calculation's noise, to be sure of its frequency or that it's real.", "The remaining notes are on the crystal's structure and ground state.", "The crystal's relaxation moved far from the starting structure.", "The crystal's strongest bonds, judged by their lengths, formed layers before its relaxation, and now form a three-dimensional network.", "Started from a learned potential's guess instead, DFT relaxes the crystal into another form, with space group P1 and 13.56 Å³ per atom, which is 43 meV per atom lower.", "Another structure of this formula, one from the Materials Project in space group C2/m, lies 84 meV per atom below the crystal.", "The ground state leaves out spin–orbit coupling, which is strong on Ru, and can change or remove the moments, and with them the order and any gap."]}, "run_times": {"this_property": ["Drawing of randomly displaced supercells: 3 s on 4 vCPUs (Intel Xeon).", "r²SCAN+rVV10 single point, 297 runs (spin-polarised): from 26 s (33 atoms, 32 k-points) to 3.6 min (55 atoms, 3×3×3 k-mesh) on 16 vCPUs, summing to 5.3 h.", "r²SCAN+rVV10 single point, 3 runs (55 atoms, spin-polarised): from 3.8 min (3×3×3 k-mesh) to 6.5 min (24 k-points) on 16 vCPUs (AMD EPYC), summing to 15 min.", "phono3py and FourPhonon, phonon Boltzmann transport with three-phonon scattering and randomly sampled four-phonon processes, after a fit of force constants to given forces (11 atoms, 891 three-phonon q-points): 17 min on 16 vCPUs (Intel Xeon).", "Together these used 94 vCPU-hours."]}}